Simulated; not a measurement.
{"formula": "Sm2Cr2C3", "space_group": "C2/m", "property": "magnetic ground state among collinear orders", "method": {"name": "r²SCAN", "program": "our DFT code", "known_error": "On metals of V to Ni other than oxides and halides in our tests, it told rightly whether a magnet has a net moment or is an antiferromagnet in 82 of 96, made strong magnets' net moments 14% too large on average, and gave moments to 13 of 22 that have no magnetic order. Its competing phases and elements may have used one too. Put on one zero, their energies agreed within 0.13 meV per atom in nine of ten, but about one magnetic run in fifty ended in another state."}, "notes": ["The moments are spins alone, and a site's is that within a sphere whose radius is about 0.4 of its atom's shortest bond.", "A label such as C1 counts that element's sites, in the structure's order.", "Sm is calculated as trivalent, with its 4f electrons held in the core, so their moment and levels are left out. Its PAW file is pslibrary's, regenerated with an added f projector that was set by agreement with VASP.", "r²SCAN puts the magnetic metals Cr, Fe and Co too low in energy beside many of their compounds, so one that has been made can seem unstable, most of all where that element is among its competing phases.", "r²SCAN can give a metal moments that are too large, or that the real one lacks, and can choose the wrong order."], "caution": "Some of these results are doubtful; see the notes after them.", "values": {"magnetic_order_without_4f_moments": "antiferromagnetic", "kind_of_order_is_decided_in_this_method": true, "net_moment_without_4f_moments_μB_per_formula_unit": 0.0, "site_moments_without_4f_moments_μB": {"Cr": [0.79, -0.79], "C1": [0.1, -0.1], "C2": [0.04, -0.04]}, "list_of_orders": [{"order": "the ground state's order (spins opposed in all of the Cr–Cr pairs at 2.63 Å, none at 3.78 Å and all at 4.83 Å)", "energy_meV_per_magnetic_atom": -10.0}, {"order": "spins opposed in all of the Cr–Cr pairs at 2.63 Å, none at 3.78 Å and none at 4.83 Å", "energy_meV_per_magnetic_atom": -9.2}, {"order": "parallel spins", "energy_meV_per_magnetic_atom": 0}, {"order": "spins opposed in none of the Cr–Cr pairs at 2.63 Å, none at 3.78 Å and all at 4.83 Å", "energy_meV_per_magnetic_atom": 7.9}]}, "structure": {"cell": {"a": 10.396, "b": 3.475, "c": 5.672, "beta": 105.15}, "sites": [["Sm", "4i", 0.3973, 0, 0.6812], ["Cr", "4i", 0.1578, 0, 0.896], ["C", "2a", 0, 0, 0], ["C", "4i", 0.2929, 0, 0.2177]], "relaxed_in": "r²SCAN", "starting_structure": "a calculated one from the Materials Project"}, "ground_state": {"method": "r²SCAN", "program": "our DFT code", "energy_above_hull_meV_per_atom": 10}, "notes_on_the_results": {"notes": ["By their coarse meshes of k-points, the list's energies can be several meV off.", "Spins are opposed in all of the Cr–Cr pairs at 2.63 Å and in none at 3.48 Å.", "This is the lowest state found from 18 collinear starts. The list's distances and energies, per Cr, are from rougher runs with fewer k-points, on the structure relaxed from parallel spins. With the two compared states relaxed and with the full k-points, this state lies 12.1 meV per Cr below parallel spins. The list leaves out further states, from +9.0 up."]}}